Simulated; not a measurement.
{"material": "amorphous SiO₂/largely crystalline HfO₂ with an oxide layer of 75% Be and 25% Tb", "family": "dipole layers between amorphous silica and largely crystalline hafnia", "design": {"dopant": "Be", "codopant": "Tb", "share": 25}, "added_cations_1e14_per_cm2": {"Be": 5.44, "Tb": 1.81}, "method": "Learned potentials made this structure. NEP89 quenched the two films, and PET-MAD relaxed them, and then, with every mass set to 25 u, melted the middle of the stack at 5000 K, held it at 3200 K for 4.5 ps, cooled it to 1400 K in 9 ps and then to 100 K, and relaxed it. r²SCAN in our DFT code at 500 eV (PAW, Γ point, dipole correction) then relaxed it for up to 12 steps, towards 0.12 eV/Å. Atoms tagged 0 stayed where the potentials put them, and those tagged 2 moved as one body. The undoped stacks' and crystalline oxides' values were calculated beforehand in our DFT code, with the same PAW files. A threshold shift is the vacuum step of a blank, which is the same stack with a layer of HfO₂, less this stack's. The learned potential is poor for open 4f shells, so it melted Y in place of Tb, and only the DFT relaxation tells the two apart. There Tb is trivalent, with its 4f electrons held in the core, so their levels are left out of the gap.", "check_against_measurements": "This method missed its check: for six elements, differences between mean shifts were 0.32 V off, where 0.25 was allowed and predicting no change gives 0.44. That supports a large change's direction, and not its size. The other quantities are unchecked. No measured shift was compared for Be. No measured shift was compared for Tb.", "limits": "There is no silicon channel, gate metal or fixed charge, and the layer was put at the interface by hand. The potentials have no explicit long-range electrostatics. PET-MAD's energies favour large dipoles more than r²SCAN's do, so it probably exaggerates differences between layers. The slab's free faces can set its gap. The melt's height is fixed by an assumed volume for each oxide, which the added thickness mostly repeats.", "note": "This is one small glass. Its step scatters from glass to glass by 0.6 to 1.2 V, depending on the layer, so only the mean of many is a prediction. A state's shares are as our DFT code divides it among the atoms, and another division would give other shares.", "caution": "Some of these results are doubtful; see the notes after them.", "zero_of_the_shifts": "The blank only adds HfO₂ to HfO₂, which should shift nothing, yet its vacuum step lies 0.26 ± 0.05 V from that of the stack with no layer, for an unknown cause. So the zero of these shifts is unsure by about that much, and those from the blank were mostly more negative than the measured ones. This layer's mean shift is negative from the blank and positive from the stack with no layer, so the calculation doesn't show which way it moves a threshold.", "threshold_shift_of_all_cells_V": {"mean": -0.131, "standard_error": 0.073, "cells": 128, "mean_from_the_stack_with_no_layer": 0.133}, "r2SCAN": {"vacuum_step_hafnia_less_silica_eV": -0.892, "slab_gap_eV": 4.266, "highest_filled_state_shares": {"O": 0.95, "Si": 0.0, "Hf": 0.05, "Tb": 0.0, "Be": 0.0}, "lowest_empty_state_shares": {"O": 0.36, "Si": 0.01, "Hf": 0.56, "Tb": 0.06, "Be": 0.01}, "threshold_shift_V": -0.701, "largest_force_left_eV_per_angstrom": 0.07, "dopants": {"Be": {"effective_coordination_number": 3.17, "oxygen_bond_angstrom": 1.581, "share_of_its_oxygens_on_Si": 0.24, "share_of_its_oxygens_on_Hf": 0.71}, "Tb": {"effective_coordination_number": 5.03, "oxygen_bond_angstrom": 2.252, "share_of_its_oxygens_on_Si": 0.3, "share_of_its_oxygens_on_Hf": 0.8}}, "Si_O_Si_bridges": 44, "oxygens_on_one_Si": 8, "O_O_bonds": 0}, "structure_from_the_learned_potentials": {"cell_angstrom": [10.5, 10.5, 28.0], "elements": "O O O Si O O Si O O Si Si Si O O Si Si O Si O Si O Si Si Si O O Si O Si O O O Si Si O O Si O O Si O O Si O O O O O O O O O O Si O Si Si O O Si O O O O O O O O Si O O O O O O O Hf Hf Hf Hf Hf Hf O Hf O Hf O O O O Hf O Hf O O O Hf O O Hf O O O O O O Hf Hf O O O O Hf Hf O O O O O O O O O O Hf O O O O O Hf Hf Hf Hf O Hf O Hf O O O O O Hf O O Tb Be O Tb Be O Be O Be Be O O Be O O", "tags": "10010000100000111011110111110010001010000100001011110011000110000111010121122221211111121222112222112211111121212121211121222121221122221212122111111111111111111", "positions_angstrom": [[9.732, 0.436, 15.2], [1.394, 6.51, 7.592], [8.62, 4.161, 5.335], [0.559, 6.467, 11.125], [8.257, 10.079, 8.874], [5.277, 7.773, 5.807], [3.845, 8.242, 6.374], [9.301, 0.424, 6.773], [4.806, 8.243, 10.377], [4.896, 7.31, 9.085], [1.675, 0.043, 8.96], [8.517, 4.153, 8.463], [9.757, 8.275, 7.506], [2.667, 0.768, 7.923], [7.821, 10.292, 10.449], [7.061, 2.525, 11.222], [3.806, 9.86, 12.225], [6.628, 7.547, 6.66], [4.381, 5.911, 9.742], [2.419, 0.265, 12.094], [4.102, 1.977, 10.075], [6.854, 4.011, 15.837], [4.367, 3.67, 6.378], [5.184, 9.269, 11.548], [8.606, 9.138, 11.286], [10.213, 5.111, 11.477], [8.569, 5.143, 11.326], [10.467, 7.457, 12.373], [2.022, 5.938, 6.21], [6.277, 7.185, 8.227], [6.211, 10.224, 10.704], [3.202, 4.806, 6.243], [3.911, 0.792, 6.913], [8.727, 9.536, 7.424], [6.517, 2.744, 9.69], [3.847, 7.892, 7.978], [8.813, 8.001, 12.403], [3.892, 2.138, 5.955], [4.679, 3.568, 7.967], [0.535, 7.675, 8.313], [0.061, 2.708, 6.504], [7.876, 3.787, 11.887], [7.195, 4.681, 6.005], [7.486, 8.92, 6.593], [1.434, 8.998, 8.556], [0.747, 5.16, 5.493], [8.255, 4.406, 16.607], [3.81, 9.864, 6.132], [0.045, 7.116, 9.755], [8.102, 1.268, 11.122], [5.882, 8.743, 12.884], [3.067, 1.755, 12.464], [7.202, 4.192, 7.543], [10.064, 4.243, 6.154], [3.568, 4.082, 11.39], [3.652, 5.669, 11.184], [5.148, 2.332, 8.895], [7.341, 6.294, 5.944], [0.371, 0.977, 8.759], [4.13, 2.596, 11.579], [2.022, 0.104, 10.53], [2.702, 7.331, 5.62], [9.688, 4.899, 7.606], [8.979, 2.593, 8.579], [5.714, 4.137, 5.527], [2.134, 6.283, 11.148], [5.683, 2.425, 12.108], [8.259, 5.064, 9.75], [9.943, 1.676, 7.628], [4.422, 6.243, 12.474], [5.21, 1.019, 7.909], [1.259, 0.04, 13.141], [10.164, 0.747, 22.665], [0.915, 5.413, 16.92], [10.18, 7.162, 18.512], [1.415, 3.14, 20.649], [3.168, 4.558, 21.131], [1.415, 1.895, 22.237], [8.421, 7.14, 22.24], [2.036, 6.906, 15.927], [6.667, 4.559, 21.13], [8.53, 3.284, 18.405], [5.566, 4.527, 16.748], [8.409, 8.41, 18.446], [4.02, 3.707, 14.202], [10.21, 0.694, 17.196], [1.116, 8.702, 16.567], [8.426, 8.389, 20.658], [8.531, 1.401, 18.04], [1.417, 5.668, 20.85], [10.168, 9.804, 21.143], [1.418, 8.39, 20.657], [1.496, 3.158, 18.302], [6.706, 4.024, 19.0], [10.171, 8.436, 22.62], [3.166, 8.438, 22.613], [8.416, 1.893, 22.235], [3.164, 3.19, 22.605], [1.099, 2.538, 14.389], [2.999, 2.187, 15.042], [10.165, 3.189, 22.611], [4.916, 0.42, 20.846], [2.976, 7.276, 17.894], [6.765, 5.019, 14.553], [6.786, 9.642, 19.036], [8.624, 8.944, 16.555], [4.952, 10.24, 18.508], [5.068, 9.321, 14.643], [4.918, 5.672, 20.842], [1.258, 1.278, 18.376], [6.664, 3.189, 22.601], [3.155, 4.29, 19.044], [3.164, 9.806, 21.139], [4.834, 3.456, 18.335], [3.171, 5.995, 22.659], [4.609, 0.828, 14.919], [8.418, 0.416, 20.851], [10.204, 4.428, 18.993], [5.107, 1.571, 17.997], [3.064, 9.75, 19.034], [3.166, 0.75, 22.662], [3.099, 8.607, 15.006], [1.414, 0.418, 20.852], [4.914, 3.146, 20.647], [6.666, 9.807, 21.139], [2.986, 2.983, 16.877], [6.668, 5.996, 22.658], [4.955, 9.091, 16.915], [8.422, 3.14, 20.649], [8.419, 5.669, 20.847], [4.813, 5.448, 14.23], [5.002, 7.098, 17.141], [4.915, 1.895, 22.231], [4.919, 7.142, 22.237], [10.167, 5.994, 22.663], [10.168, 4.555, 21.135], [5.736, 7.367, 15.228], [1.418, 7.141, 22.241], [3.774, 6.012, 15.858], [6.669, 8.438, 22.611], [10.356, 2.822, 17.014], [4.917, 8.394, 20.655], [6.664, 0.749, 22.659], [1.449, 8.5, 18.568], [10.152, 9.692, 18.859], [1.783, 0.545, 15.68], [7.931, 7.004, 15.467], [0.653, 0.858, 14.427], [6.81, 2.477, 15.501], [10.485, 4.174, 15.264], [8.471, 9.891, 15.123], [8.584, 8.501, 13.906], [2.056, 9.573, 15.623], [1.416, 6.026, 14.269], [6.177, 1.162, 15.167], [0.057, 5.74, 18.16], [6.887, 10.295, 15.033], [9.431, 5.905, 14.417], [0.11, 6.518, 13.723], [8.075, 6.584, 11.936], [6.972, 7.068, 17.713]]}, "structure_after_r2SCAN": {"cell_angstrom": [10.5, 10.5, 28.0], "elements": "O O O Si O O Si O O Si Si Si O O Si Si O Si O Si O Si Si Si O O Si O Si O O O Si Si O O Si O O Si O O Si O O O O O O O O O O Si O Si Si O O Si O O O O O O O O Si O O O O O O O Hf Hf Hf Hf Hf Hf O Hf O Hf O O O O Hf O Hf O O O Hf O O Hf O O O O O O Hf Hf O O O O Hf Hf O O O O O O O O O O Hf O O O O O Hf Hf Hf Hf O Hf O Hf O O O O O Hf O O Tb Be O Tb Be O Be O Be Be O O Be O O", "tags": "10010000100000111011110111110010001010000100001011110011000110000111010121122221211111121222112222112211111121212121211121222121221122221212122111111111111111111", "positions_angstrom": [[10.025, 0.246, 15.188], [1.394, 6.51, 7.592], [8.62, 4.161, 5.335], [0.662, 6.4, 11.08], [8.257, 10.079, 8.874], [5.277, 7.773, 5.807], [3.845, 8.242, 6.374], [9.301, 0.424, 6.773], [4.91, 8.169, 10.404], [4.896, 7.31, 9.085], [1.675, 0.043, 8.96], [8.517, 4.153, 8.463], [9.757, 8.275, 7.506], [2.667, 0.768, 7.923], [7.895, 10.245, 10.466], [7.13, 2.489, 11.173], [3.867, 9.742, 12.117], [6.628, 7.547, 6.66], [4.394, 5.872, 9.677], [2.52, 0.156, 12.054], [4.143, 1.931, 10.083], [7.14, 3.801, 16.032], [4.367, 3.67, 6.378], [5.281, 9.196, 11.571], [8.724, 9.093, 11.284], [10.311, 5.035, 11.383], [8.665, 5.099, 11.302], [10.602, 7.354, 12.355], [2.022, 5.938, 6.21], [6.277, 7.185, 8.227], [6.298, 10.166, 10.743], [3.202, 4.806, 6.243], [3.911, 0.792, 6.913], [8.727, 9.536, 7.424], [6.545, 2.727, 9.66], [3.847, 7.892, 7.978], [8.972, 7.941, 12.389], [3.892, 2.138, 5.955], [4.679, 3.568, 7.967], [0.535, 7.675, 8.313], [0.061, 2.708, 6.504], [7.953, 3.746, 11.842], [7.195, 4.681, 6.005], [7.486, 8.92, 6.593], [1.434, 8.998, 8.556], [0.747, 5.16, 5.493], [8.666, 3.953, 16.606], [3.81, 9.864, 6.132], [0.094, 7.09, 9.754], [8.171, 1.236, 11.097], [6.017, 8.671, 12.888], [3.209, 1.618, 12.482], [7.202, 4.192, 7.543], [10.064, 4.243, 6.154], [3.566, 3.995, 11.369], [3.737, 5.577, 11.139], [5.148, 2.332, 8.895], [7.341, 6.294, 5.944], [0.371, 0.977, 8.759], [4.197, 2.536, 11.592], [2.05, 0.114, 10.51], [2.702, 7.331, 5.62], [9.688, 4.899, 7.606], [8.979, 2.593, 8.579], [5.714, 4.137, 5.527], [2.236, 6.235, 11.129], [5.767, 2.399, 12.074], [8.273, 5.074, 9.744], [9.943, 1.676, 7.628], [4.653, 6.059, 12.372], [5.21, 1.019, 7.909], [1.375, -0.128, 13.093], [10.701, 0.261, 22.652], [1.275, 5.127, 16.778], [10.663, 6.738, 18.509], [1.952, 2.654, 20.637], [3.704, 4.071, 21.118], [1.952, 1.409, 22.224], [8.957, 6.653, 22.228], [2.403, 6.63, 15.796], [7.204, 4.072, 21.117], [9.063, 2.803, 18.402], [5.978, 4.537, 16.979], [8.901, 8.009, 18.438], [4.319, 3.473, 14.107], [10.711, 0.232, 17.157], [1.547, 8.435, 16.585], [8.963, 7.903, 20.645], [9.052, 0.93, 18.061], [1.953, 5.182, 20.837], [10.704, 9.318, 21.13], [1.955, 7.903, 20.644], [1.998, 2.696, 18.295], [7.22, 3.48, 18.967], [10.708, 7.95, 22.607], [3.703, 7.952, 22.6], [8.953, 1.406, 22.222], [3.701, 2.704, 22.593], [1.397, 2.302, 14.392], [3.314, 1.934, 14.972], [10.702, 2.702, 22.598], [5.452, -0.067, 20.834], [3.407, 6.827, 17.784], [7.074, 4.591, 14.624], [7.314, 9.203, 19.04], [9.128, 8.71, 16.572], [5.443, 9.72, 18.546], [5.434, 9.054, 14.766], [5.455, 5.186, 20.829], [1.781, 0.82, 18.324], [7.201, 2.703, 22.588], [3.696, 3.797, 19.035], [3.701, 9.32, 21.127], [5.347, 2.968, 18.304], [3.708, 5.509, 22.646], [4.89, 0.545, 14.966], [8.955, -0.07, 20.838], [10.749, 4.011, 18.964], [5.364, 1.046, 18.095], [3.566, 9.224, 19.043], [3.703, 0.263, 22.649], [3.48, 8.383, 14.978], [1.951, -0.069, 20.84], [5.45, 2.659, 20.634], [7.202, 9.32, 21.126], [3.436, 2.65, 16.809], [7.205, 5.509, 22.645], [5.399, 8.646, 16.913], [8.959, 2.654, 20.636], [8.956, 5.182, 20.834], [5.197, 5.175, 14.055], [5.385, 6.594, 17.054], [5.451, 1.409, 22.218], [5.456, 6.656, 22.224], [10.704, 5.508, 22.65], [10.704, 4.069, 21.122], [6.112, 7.017, 15.119], [1.955, 6.654, 22.229], [4.118, 5.703, 15.633], [7.206, 7.951, 22.598], [10.829, 2.417, 17.031], [5.454, 7.908, 20.642], [7.2, 0.263, 22.647], [1.922, 8.051, 18.572], [10.676, 9.258, 18.883], [2.073, 0.267, 15.613], [8.299, 6.829, 15.438], [0.912, 0.645, 14.413], [6.684, 2.273, 16.104], [10.722, 3.86, 15.281], [8.786, 9.729, 15.199], [8.786, 8.401, 13.909], [2.439, 9.314, 15.619], [1.69, 5.932, 14.128], [6.37, 0.917, 15.451], [0.528, 5.327, 18.112], [7.208, 10.136, 15.226], [9.697, 5.639, 14.346], [0.333, 6.319, 13.658], [8.199, 6.528, 11.963], [7.468, 6.766, 17.604]]}, "notes_on_the_results": {"known_limit": "Where our DFT code holds a lanthanide's 4f shell in the core, it uses pslibrary's PAW files with an added f projector. That projector was set by agreement with VASP, so a repeat in VASP isn't wholly independent. "}, "run_times": ["melt and quench of 2 cells with the learned potential PET-MAD, 64 runs (161 atoms): 2,638 to 6,477 s each on 4 vCPUs (AMD EPYC, Intel Xeon).", "r²SCAN relaxation in our DFT code, 128 runs (161 atoms): 132 to 972 s each on 16 vCPUs (AMD EPYC, Intel Xeon).", "HSE06 single point in our DFT code, 4 runs (161 atoms): 801 to 875 s each on 16 vCPUs (AMD EPYC, Intel Xeon)."]}